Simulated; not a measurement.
{"material": "amorphous Ti₅₆Ta₂₅Bi₁₉ oxide", "family": "optical oxide films and glasses", "design": {"base": "Ti", "second": "Ta", "second_percent": 25, "third": "Bi", "third_percent": 19, "fourth": null, "fourth_percent": 0}, "nominal_atomic_percent": {"Bi": 6.27, "O": 67.0, "Ta": 8.25, "Ti": 18.48}, "method": "The learned potential PET-MAD-S 1.6 cooled 6 melts of about 97 atoms (starting temperature 3700 to 4500 K) at 81 to 99 K/ps, with its pressure corrected to DFT's, to 45% of their starting temperature, and then to 300 K in a few ps. r²SCAN+rVV10 then relaxed each glass's atoms and volume at 0 K. Springs kept the hot anions from pairing. So fast a quench leaves more disorder than a real glass has, and the composition may really crystallise or unmix. VASP then calculated the cells in r²SCAN+rVV10 at one k-point, without spin. A cell counts as relaxed if no force is over 0.15 eV/Å. A learned potential proposes how the ions follow a strain or a field, and directions in which it slides are pinned. That can leave one cell's modulus a fifth too high. The moduli are Voigt's averages, an upper bound. Neighbours are counted within 1.32 times the cation's usual distance to its three nearest anions, and their means are over the cations. The mean bond length averages each kind of bond's median. The formation energy is from the elements' crystals and molecules, whose runs had their own cutoff and k-meshes, with no correction. The electrons' responses are plain r²SCAN's. ε∞ and the Born charges are from our DFT code, by perturbation theory on a 3×3×3 mesh, and the ions' part of κ from its r²SCAN+rVV10 forces at one k-point. For the charges and the ions' part, our DFT code first relaxed each cell's atoms and volume again, in r²SCAN+rVV10. ε∞, the other values and any relaxed structure shown are of the cells as VASP had relaxed them. The spectrum is VASP's, of independent electrons on a 2×2×2 mesh, with the empty bands raised by HSE06's shift. Tauc's line is fitted where α is 30,000 to 200,000 per cm, and no gap is given where it ends well below the cells' lowest transitions. The index is at 633 nm, from our DFT code's ε∞, with that spectrum's dispersion.", "check_against_measurements": {"summary": "Against measurements on dense films and bulk glasses of oxides and oxynitrides, this method's mean error, and its root-mean-square error in a change, were: density 1% low and 5% (45 cases); Young's modulus 18% low and 21% (29 cases); index 1% high and 3% (34 cases); dielectric constant κ 3% low and 37% (76 cases); Tauc gap 13% low and 23% (31 cases, and 1 with no value). Over amorphous materials of all sorts, they were 1% high and 2% for 50 bond lengths, and 1% high and 13% for 53 coordination numbers. No formation energy or thermal conductivity was compared. Those cases had ε∞, the Born charges and the forces from VASP, so the index and κ with our DFT code's haven't been compared with measurements.", "properties": {"density": {"bar": "met", "least_change_taken_as_resolved": "12%"}, "Young's modulus": {"bar": "missed, with an error in a change of 21% (23% among films), against a bar of 11% and 64% for predicting no change", "least_change_taken_as_resolved": "26%"}, "refractive index": {"bar": "missed, with an error in a change of 4.1% among films, against a bar of 3.5% and 19% for predicting no change", "least_change_taken_as_resolved": "7%"}, "dielectric constant κ": {"bar": "missed, with an error in a change of 37% (45% among films), against a bar of 15% and 90% for predicting no change", "least_change_taken_as_resolved": "57%"}, "Tauc gap": {"bar": "missed, with an error in a change of 23%, against a bar of 9% and 39% for predicting no change", "least_change_taken_as_resolved": "26%"}, "mean bond length": {"bar": "missed, with an error in a change of 2.7% among films, against a bar of 2% and 22% for predicting no change", "least_change_taken_as_resolved": "4%"}, "mean coordination number": {"bar": "missed, with an error in a change of 13% (15% among films), against a bar of 10% and 69% for predicting no change", "least_change_taken_as_resolved": "17%"}}}, "density_g_per_cm3": {"mean": 6.061, "standard_error": 0.076, "cells": 5}, "youngs_modulus_gpa": {"mean": 87.712, "standard_error": 2.891, "cells": 5}, "refractive_index": {"mean": 2.309, "standard_error": 0.015, "cells": 3}, "static_dielectric_constant": {"mean": 25.877, "standard_error": 1.182, "cells": 3}, "tauc_gap_ev": {"mean": 4.029, "standard_error": 0.013, "cells": 3}, "mean_coordination": {"mean": 5.581, "standard_error": 0.052, "cells": 5}, "mean_bond_length_angstrom": {"mean": 2.019, "standard_error": 0.006, "cells": 5}, "formation_energy_ev_per_atom": {"mean": -2.925, "standard_error": 0.003, "cells": 5}, "reuss_lower_bound_on_youngs_modulus_gpa": 77.347, "neighbours": {"Bi": {"O": {"number": 5.9, "median_distance_angstrom": 2.332}}, "O": {"Bi": {"number": 0.545, "median_distance_angstrom": 2.332}, "Ta": {"number": 0.732, "median_distance_angstrom": 1.981}, "Ti": {"number": 1.471, "median_distance_angstrom": 1.922}}, "Ta": {"O": {"number": 5.95, "median_distance_angstrom": 1.981}}, "Ti": {"O": {"number": 5.311, "median_distance_angstrom": 1.922}}}, "spectrum": {"note": "Near and below the gap it includes the defect states that so fast a quench leaves.", "photon_energy_ev": [3.0, 3.5, 4.0, 4.5, 5.0, 5.5, 6.0, 6.5, 7.0], "epsilon_2": [0.0, 0.0, 0.039, 0.865, 3.084, 5.31, 6.28, 6.593, 6.341]}, "notes_on_the_results": {"remarks": ["Cell 1 gave no relaxation. The relaxation stalled.", "HSE06's highest filled and lowest empty levels at Γ, which may be a defect's, lie 4.05, 3.85, 4.10 eV apart in the cells. It puts the six levels on each side of the gap 1.07 eV further apart, on average, than r²SCAN does.", "Tauc's line is fitted to the cells' mean r²SCAN spectrum of independent electrons, raised by that much, where α is 30,000 to 200,000 cm⁻¹. α first reaches 10,000 cm⁻¹ at 4.20 eV and 100,000 cm⁻¹ at 4.60 eV.", "The cells' own indices are 2.328, 2.321, 2.279, and those cells' mean density is 5.964 g/cm³."]}, "run_times": ["melt and quench on the learned potential PET-MAD-S 1.6, 6 runs (97 atoms): 3,756 to 8,791 s each on 4 vCPUs (AMD EPYC, Intel Xeon).", "r²SCAN response to a field in our DFT code, 6 runs (97 atoms): 36 to 44 s each on one H100.", "r²SCAN+rVV10 relaxation in our DFT code, 3 runs (97 atoms): 71 to 231 s each on 8 vCPUs (AMD EPYC, Intel Xeon).", "r²SCAN+rVV10 force constants in our DFT code, along moves proposed by the learned potential PET-MAD-S 1.6, 3 runs (97 atoms): 172 to 436 s each on 8 vCPUs (AMD EPYC, Intel Xeon)."]}